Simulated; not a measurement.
{"material": "amorphous In₆₇Mg₁₉W₁₄ oxide", "nominal_atomic_percent": {"In": 25.62, "Mg": 7.27, "O": 61.76, "W": 5.35}, "how_its_cells_were_made": "The learned potential PET-MAD-S 1.6 cooled 6 melts of about 101 atoms (starting temperature 3200 to 3400 K) at 70 to 75 K/ps, with its pressure corrected to DFT's, to 45% of their starting temperature, and then to 300 K in a few ps. VASP, in r²SCAN+rVV10 without spin, then relaxed each glass's atoms and volume at 0 K. Springs kept the hot anions from pairing. So fast a quench leaves more disorder than a real glass has, and the composition may really crystallise or unmix.", "cell": "Number 1 of 6. One cell's values scatter about the glass's.", "atoms_in_the_cell": {"In": 26, "Mg": 7, "O": 61, "W": 5}, "structure": {"method": "A learned potential's quench, last relaxed in r²SCAN+rVV10 by our DFT code.", "cubic_cell_side_angstrom": 10.869, "positions_angstrom": {"In": [[9.02, 5.94, 4.7], [9.78, 9.32, 10.54], [9.22, 1.39, 4.64], [5.76, 5.57, 2.92], [7.43, 1.18, 0.04], [1.55, 7.43, 9.82], [9.29, 6.09, 0.94], [1.17, 6.5, 6.32], [4.56, 5.62, 8.12], [4.58, 2.38, 8.09], [6.61, 4.62, 10.61], [7.03, 0.44, 7.99], [2.47, 9.47, 1.45], [3.48, 4.63, 5.06], [8.38, 3.4, 2.28], [6.95, 8.27, 9.41], [6.12, 7.43, 5.23], [1.3, 6.65, 2.29], [1.9, 0.48, 9.38], [4.08, 8.78, 7.51], [3.34, 8.4, 4.29], [9.32, 6.14, 8.59], [9.6, 8.9, 3.02], [0.11, 1.0, 1.5], [0.52, 3.88, 3.36], [6.45, 3.3, 5.28]], "Mg": [[5.02, 10.52, 10.37], [10.17, 3.19, 10.53], [4.51, 7.21, 10.82], [5.71, 0.03, 5.17], [5.48, 2.0, 2.36], [1.4, 9.86, 6.61], [1.74, 3.95, 8.37]], "O": [[5.94, 0.26, 1.27], [10.73, 3.57, 8.63], [4.71, 4.05, 9.61], [2.25, 2.93, 4.47], [4.29, 9.39, 2.6], [6.66, 2.94, 0.98], [8.76, 7.5, 10.2], [2.18, 4.63, 10.16], [4.32, 1.09, 3.96], [9.44, 3.99, 4.12], [6.7, 10.25, 3.63], [7.5, 5.32, 1.72], [9.12, 1.84, 0.97], [5.01, 3.73, 3.67], [10.21, 7.34, 5.78], [2.17, 0.69, 2.26], [1.6, 8.51, 3.17], [6.21, 7.64, 2.92], [3.48, 7.29, 9.03], [3.8, 2.57, 0.99], [8.11, 8.02, 4.79], [9.65, 10.18, 4.62], [8.1, 2.4, 6.17], [4.69, 5.42, 1.01], [8.3, 7.86, 7.61], [4.99, 4.03, 6.65], [8.52, 2.06, 8.72], [10.41, 9.69, 7.08], [9.05, 4.77, 6.96], [2.76, 7.46, 0.83], [0.48, 6.38, 8.33], [9.91, 6.83, 2.9], [5.83, 1.33, 9.48], [1.98, 10.85, 5.03], [4.26, 6.45, 4.29], [2.6, 2.24, 8.39], [8.05, 9.17, 1.6], [8.71, 4.72, 10.09], [1.41, 5.58, 4.32], [3.18, 10.47, 10.73], [5.68, 9.68, 8.58], [7.36, 2.1, 3.64], [0.11, 1.76, 3.44], [4.86, 9.19, 5.49], [2.34, 8.18, 6.16], [5.69, 1.37, 6.58], [10.76, 9.82, 1.48], [0.74, 9.39, 9.62], [2.25, 4.61, 1.98], [6.06, 6.38, 9.67], [0.23, 6.92, 0.49], [6.97, 5.43, 4.76], [10.56, 2.01, 6.42], [2.6, 5.07, 6.96], [2.81, 10.39, 7.78], [5.69, 8.73, 0.32], [7.69, 10.19, 6.38], [8.1, 10.33, 9.74], [10.31, 4.18, 1.49], [0.64, 1.67, 10.53], [5.45, 7.15, 7.11]], "W": [[6.23, 9.35, 2.17], [2.54, 1.21, 3.93], [9.03, 8.92, 6.27], [3.35, 4.21, 0.57], [9.46, 2.98, 7.44]]}}, "density": {"method": "The volume that VASP's r²SCAN+rVV10 gave after the learned potential's quench.", "known_error": "It was 4% from the measured density (root mean square) in 45 oxide glasses and dense films.", "g_per_cm3": 6.53}, "thermal_conductivity": {"method": "Calculated by the harmonic theory of Allen and Feldman, in r²SCAN+rVV10 without spin, by our plane-wave PAW DFT code. That relaxed the cell's atoms again at its volume, to 0.003 eV/Å, and found its force constants by perturbation theory, at 500 eV and Γ. They were interpolated to 4×4×4 wavevectors, with the long-ranged forces of the Born charges. A mode's diffusivity sums its couplings to the others by the heat flux, and we gave that sum's delta function a Gaussian's standard deviation of 1.1 meV, which is four spacings of the lower half of the modes. The modes have Bose–Einstein statistics, and the structure is frozen at every temperature. Anharmonicity, the long free paths of sound waves, any electrons' heat and a film's interfaces are left out.", "known_error": "It usually reads low, and it failed its check on films. For about 55 bulk oxide glasses at room temperature, it gave a median 0.8 of the measured value, and 0.65 to 1.1 for eight in ten. About a quarter of those were measured as diffusivities, which we multiplied by our own heat capacities. For 19 oxide and nitride films the median was 0.8 too, but that range was 0.5 to 1.6, and it predicted the changes between one laboratory's films no better than assuming none. In–Zn and In–Ga–Zn oxides read 0.45 to 0.75, and no oxide of Hf or Zr could be checked. Other temperatures are nearly unchecked, and the cold values can be much lower still, as Si₃N₄'s was at 100 K.", "cautions": ["Some of these results are doubtful; see the notes after them."], "at_300_k_w_per_m_k": 0.773, "along_x_y_and_z_at_300_k_w_per_m_k": [0.769, 0.739, 0.811], "by_temperature_w_per_m_k": {"100 K": 0.426, "150 K": 0.566, "200 K": 0.662, "250 K": 0.728, "300 K": 0.773, "400 K": 0.827, "500 K": 0.856, "600 K": 0.874}, "notes_on_the_results": {"cautions": ["In this cell, some interpolated modes away from Γ are imaginary, and are left out.", "In this cell, halving or doubling the Gaussian changes the value at 100 K by 12%."]}}, "dielectric_response": {"method": "Perturbation theory in r²SCAN+rVV10 by our DFT code, on a shifted 2×2×2 mesh, with the ions' part from the harmonic modes at Γ. One soft mode can dominate that part in a cell.", "known_error": "These weren't themselves checked against measurements. In 356 oxide cells both constants were a median 2% above those of a method in VASP, whose static constant erred by about 25% against measured oxides. That one was 1.6 to 1.8 times too high for five of nine films with much La or Zr, and only 0.4 to 0.6 of the four highest measured constants, those of Nb₂O₅, SrTa₂O₆, LaLuO₃ and a bismuth borate.", "electronic_dielectric_constant": 4.22, "static_dielectric_constant": 18.2, "mean_born_charges_e": {"In": 3.28, "Mg": 2.24, "O": -2.12, "W": 5.7}}, "run_times": ["r²SCAN+rVV10 relaxation, perturbation theory with a field and Allen–Feldman sums in our DFT code (99 atoms): 619 s on 16 vCPUs (AMD EPYC)."]}